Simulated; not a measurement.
{"series": "dissociative adsorption, as the crystal changes (reaction: AsCl₃(g) → AsCl₂* + Cl*; face: (001)-2×1; cover of the other sites: H; site: the two atoms of one dimer)", "what_changes": "the crystal", "about": "These values are gathered from the members' own records, and the series may have further members that aren't given here. A pair of members is compared in the methods that have both. The methods disagree on it if two put it in opposite orders, each by more than any stated margin, and it's otherwise too close to tell if one is within that margin. Signs are counted likewise. A percentage is null where the mean size is within the margin. Agreement between methods doesn't show that they're right.", "quantities": [{"quantity": "the largest rise on the whole way from the reactants to the products, any desorption included, in eV", "methods_and_checks": ["Plane-wave PAW DFT on slabs in the DFT code, with no zero-point terms. A learned potential proposed the structures, r²SCAN+rVV10 converged them, and any other method is a single point on those. This sort of step missed our check against measurements. Against 3 measured activation energies of hydrides' and HCl's sticking on Si(001) and Ge(001), with zero-point terms added and the lowest of our mechanisms for each, r²SCAN+rVV10 was off by 0.33 eV on average (98% of their mean size), and too low in each. On the same structures the error was 0.26 eV (77%) in HSE06-D3(BJ), 0.21 eV (62%) in rev-vdW-DF2, 0.19 eV (57%) in RPBE. An apparent activation energy of sticking is only a rough measure of the saddle's energy from the gas. RPBE has no dispersion term, so can put a state that dispersion binds, as it does a large adsorbed molecule, far too high. The methods' agreement is therefore also counted without it. A value “on a cluster” is a hybrid's on the slab, corrected to the named method on a cluster that is cut from it, and so isn't independent of that hybrid's."], "members": [{"member": "Ge, at the two atoms of one dimer (bare Ge and bare Ge)", "note": "Its own record lists a doubt.", "r²SCAN+rVV10": 0.06, "HSE06-D3(BJ)": 0.09, "rev-vdW-DF2": 0.02, "RPBE": 0.07, "ωB97M-V on a cluster": 0.15}, {"member": "Si, at the two atoms of one dimer (bare Si and bare Si)", "note": "No saddle was found.", "r²SCAN+rVV10": 0.0}]}, {"quantity": "the adsorption energy, in eV", "methods_and_checks": ["Plane-wave PAW DFT on slabs in the DFT code, with no zero-point terms. A learned potential proposed the structures, r²SCAN+rVV10 converged them, and any other method is a single point on those. This sort of step missed our check against measurements. Against 3 measured activation energies of hydrides' and HCl's sticking on Si(001) and Ge(001), with zero-point terms added and the lowest of our mechanisms for each, r²SCAN+rVV10 was off by 0.33 eV on average (98% of their mean size), and too low in each. On the same structures the error was 0.26 eV (77%) in HSE06-D3(BJ), 0.21 eV (62%) in rev-vdW-DF2, 0.19 eV (57%) in RPBE. An apparent activation energy of sticking is only a rough measure of the saddle's energy from the gas. RPBE has no dispersion term, so can put a state that dispersion binds, as it does a large adsorbed molecule, far too high. The methods' agreement is therefore also counted without it. A value “on a cluster” is a hybrid's on the slab, corrected to the named method on a cluster that is cut from it, and so isn't independent of that hybrid's."], "members": [{"member": "Ge, at the two atoms of one dimer (bare Ge and bare Ge)", "note": "Its own record lists a doubt.", "r²SCAN+rVV10": -0.65, "HSE06-D3(BJ)": -0.76, "rev-vdW-DF2": -0.56, "RPBE": 0.04, "ωB97M-V on a cluster": -0.61}, {"member": "Si, at the two atoms of one dimer (bare Si and bare Si)", "r²SCAN+rVV10": -0.52, "HSE06-D3(BJ)": -0.66, "rev-vdW-DF2": -0.51, "RPBE": 0.09, "ωB97M-V on a cluster": -0.49}], "agreement": {"margin": 0.03, "all methods but RPBE and ωB97M-V on a cluster": {"on_each_member's_sign": {"agree": 2, "disagree": 0}, "on_each_pair's_order": {"agree": 1, "disagree": 0}}, "all methods": {"on_each_member's_sign": {"agree": 0, "disagree": 2}, "on_each_pair's_order": {"agree": 1, "disagree": 0}}, "HSE06-D3(BJ) against r²SCAN+rVV10": {"on_each_member's_sign": {"agree": 2, "disagree": 0}, "on_each_pair's_order": {"agree": 1, "disagree": 0}, "mean_difference": -0.125, "mean_absolute_difference_as_percent_of_the_mean_size": 21.4, "mean_absolute_difference_in_changes_between_members_as_percent_of_their_mean_size": 23.1}, "rev-vdW-DF2 against r²SCAN+rVV10": {"on_each_member's_sign": {"agree": 2, "disagree": 0}, "on_each_pair's_order": {"agree": 1, "disagree": 0}, "mean_difference": 0.05, "mean_absolute_difference_as_percent_of_the_mean_size": 8.5, "mean_absolute_difference_in_changes_between_members_as_percent_of_their_mean_size": 61.5}, "RPBE against r²SCAN+rVV10": {"on_each_member's_sign": {"agree": 0, "disagree": 2}, "on_each_pair's_order": {"agree": 1, "disagree": 0}, "mean_difference": 0.65, "mean_absolute_difference_as_percent_of_the_mean_size": 111.1, "mean_absolute_difference_in_changes_between_members_as_percent_of_their_mean_size": 61.5}, "ωB97M-V on a cluster against r²SCAN+rVV10": {"on_each_member's_sign": {"agree": 2, "disagree": 0}, "on_each_pair's_order": {"agree": 1, "disagree": 0}, "mean_difference": 0.035, "mean_absolute_difference_as_percent_of_the_mean_size": 6.0, "mean_absolute_difference_in_changes_between_members_as_percent_of_their_mean_size": 7.7}}}, {"quantity": "the reaction energy, in eV", "methods_and_checks": ["Plane-wave PAW DFT on slabs in the DFT code, with no zero-point terms. A learned potential proposed the structures, r²SCAN+rVV10 converged them, and any other method is a single point on those. This sort of step missed our check against measurements. Against 3 measured activation energies of hydrides' and HCl's sticking on Si(001) and Ge(001), with zero-point terms added and the lowest of our mechanisms for each, r²SCAN+rVV10 was off by 0.33 eV on average (98% of their mean size), and too low in each. On the same structures the error was 0.26 eV (77%) in HSE06-D3(BJ), 0.21 eV (62%) in rev-vdW-DF2, 0.19 eV (57%) in RPBE. An apparent activation energy of sticking is only a rough measure of the saddle's energy from the gas. RPBE has no dispersion term, so can put a state that dispersion binds, as it does a large adsorbed molecule, far too high. The methods' agreement is therefore also counted without it. A value “on a cluster” is a hybrid's on the slab, corrected to the named method on a cluster that is cut from it, and so isn't independent of that hybrid's."], "members": [{"member": "Ge, at the two atoms of one dimer (bare Ge and bare Ge)", "note": "Its own record lists a doubt.", "r²SCAN+rVV10": -2.5, "HSE06-D3(BJ)": -2.73, "rev-vdW-DF2": -2.08, "RPBE": -1.2, "ωB97M-V on a cluster": -2.68}, {"member": "Si, at the two atoms of one dimer (bare Si and bare Si)", "note": "In RPBE another of its products lies lower.", "r²SCAN+rVV10": -3.25, "HSE06-D3(BJ)": -3.48, "rev-vdW-DF2": -2.99, "RPBE": -2.03}], "agreement": {"margin": 0.03, "all methods but RPBE and ωB97M-V on a cluster": {"on_each_member's_sign": {"agree": 2, "disagree": 0}, "on_each_pair's_order": {"agree": 1, "disagree": 0}}, "all methods": {"on_each_member's_sign": {"agree": 2, "disagree": 0}, "on_each_pair's_order": {"agree": 1, "disagree": 0}}, "HSE06-D3(BJ) against r²SCAN+rVV10": {"on_each_member's_sign": {"agree": 2, "disagree": 0}, "on_each_pair's_order": {"agree": 1, "disagree": 0}, "mean_difference": -0.23, "mean_absolute_difference_as_percent_of_the_mean_size": 8.0, "mean_absolute_difference_in_changes_between_members_as_percent_of_their_mean_size": 0.0}, "rev-vdW-DF2 against r²SCAN+rVV10": {"on_each_member's_sign": {"agree": 2, "disagree": 0}, "on_each_pair's_order": {"agree": 1, "disagree": 0}, "mean_difference": 0.34, "mean_absolute_difference_as_percent_of_the_mean_size": 11.8, "mean_absolute_difference_in_changes_between_members_as_percent_of_their_mean_size": 21.3}, "RPBE against r²SCAN+rVV10": {"on_each_member's_sign": {"agree": 2, "disagree": 0}, "on_each_pair's_order": {"agree": 1, "disagree": 0}, "mean_difference": 1.26, "mean_absolute_difference_as_percent_of_the_mean_size": 43.8, "mean_absolute_difference_in_changes_between_members_as_percent_of_their_mean_size": 10.7}}}]}